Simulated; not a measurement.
{"step": "HCN* → CN* + H*", "face": "HfN(100)", "about": "Part of a network of reactions for the thermal atomic layer deposition of HfN on itself. The slab was cut from the crystal at rev-vdW-DF2's lattice (a = 4.529 Å), and is 6.9 Å thick, with its lowest 50% of atoms held and Hf and N outermost. In rev-vdW-DF2 it had the lowest surface energy of 6 endings with the film's own formula, of 6 low-index faces that aren't polar, each in its smallest cell. In rev-vdW-DF2's tests of this slab with Cl, CO and an adatom, a finer k-mesh than the energies' moved an energy of adsorption by up to 0.02 eV (1.1%), a wider cell (where the site was the same) by 0.01 eV (0.6%), and more held layers by 0.07 eV (3.0%), where the percentages are of those energies' mean size. Its low work function can bring the program's warning of density in the vacuum, but 7.5 Å more vacuum moved the energies of NH₃, NH₂ and Br by at most 0.001 eV (0.1% of their binding). Vibrations are taken on a rigid slab, so by the reduced mass the stretch of a bond to one of its N, other than H's, can be a quarter or more too low.", "method": "Plane-wave PAW DFT in our DFT code. rev-vdW-DF2 made the structures and vibrations, from starts that learned potentials proposed, and r²SCAN+rVV10, optB88-vdW and RPBE are single points on those structures. optB88-vdW is close kin to rev-vdW-DF2, so their agreement shows little, and RPBE has no dispersion, so it binds large fragments too weakly. A star marks what is adsorbed. Each fragment is alone in its cell on a clean face, where a film that grows is crowded and rough. Energies are electronic, with no zero-point energy unless they say so. The slab is Hf40N40, with its lowest 40 atoms held, in a cell of 1.03 nm² by 25 Å, with a dipole correction. Its k-mesh is 2×2 shifted for structures and 3×3 for energies, which are extrapolated from a Gaussian smearing of 0.2 eV. Each energy had a search for lower electronic states. rev-vdW-DF2's also tested for a magnet, and the other methods have spin only where it found one. Wavenumbers are with the slab held still, so by the reduced mass the stretch of a bond to one of its atoms is too low, by up to about half where that atom is much the lighter. Reactants and products are each at their lowest found, and apart, from runs that aren't among those timed here. Free molecules and solids were relaxed in rev-vdW-DF2 too, in cells and meshes of their own, and each method has one cutoff for them and the slab. Atoms count as bonded within 1.22 times the sum of their covalent radii plus 0.1 Å, and hollows of different stacking aren't told apart.", "search": "The learned potential PET-MAD began 18 scans and 40 guesses with the bonds half made, and refined the lowest, which it also tried at 24 other places. Another learned potential climbed from 32 copies of the lowest tops. DFT tried 1 of the lowest paths, and a lower one may exist. Moves between sites and conformers are taken to be faster than the step. One calculator jumped between all these structures, which is the likely cause of any warning on its trajectory's energy.", "known_errors": ["Against 15 barriers of small molecules on Ru, Rh, Ir and NiAl, derived from measurements (three are those of functionals that match molecular beams, one of them RPBE), the mean absolute error was 0.41 eV (46% of the mean size) in rev-vdW-DF2, 0.50 (55%) in r²SCAN+rVV10, 0.35 (39%) in optB88-vdW and 0.16 (18%) in RPBE. On average rev-vdW-DF2 put the 7 from the gas 0.56 eV (77%) too low, the 5 splittings on the surface 0.29 eV (31%) too low and the 3 recombinations 0.28 eV (22%) too high. In rev-vdW-DF2, 29 differences between them of over 0.2 eV (0.87 on average) were 58% off, and 86% had the right sign. So rev-vdW-DF2 missed our pass mark (0.2 eV and 25%, with differences under 50% off and 85% right in sign). RPBE met it. Trends between faces are barely tested. No measured case had a halogen, a precursor or a large ligand, or was on Mo or a silicide.", "A random 162 steps were searched again on PET-MAD alone, about three times as hard and from another seed. In rev-vdW-DF2 its top was over 0.1 eV lower (about 14% of a typical barrier) in 24, and that much higher in 11. Only 10 of the lower ones were converged saddles that lead to the products, and those were at most 0.5 eV lower.", "As a test of the program alone, VASP made r²SCAN+rVV10 single points on the same structures for 1099 steps of smaller fragments without spin. Its barriers differed from our DFT code's by a mean 0.004 eV (0.6% of their mean size), and by at most 0.03."], "outcome": "The top is a saddle that was converged on DFT's forces, with a negative curvature along its mode. DFT relaxations from its two sides gave the structures before and after it. Those could stop at 0.05 eV/Å, so either may be a shelf and no true minimum.", "top_above_the_reactants_eV": {"rev-vdW-DF2": 0.84, "r²SCAN+rVV10": 0.84, "optB88-vdW": 0.87, "RPBE": 0.86, "range": "0.03 eV, 4% of their mean size (0.03 eV without RPBE)"}, "top_above_the_free_molecule_eV": {"rev-vdW-DF2": -0.97, "r²SCAN+rVV10": -1.38, "optB88-vdW": -1.07, "RPBE": -0.43, "range": "0.95 eV, 99% of their mean size (0.41 eV without RPBE)", "signs": "agree"}, "reaction_energy_eV": {"rev-vdW-DF2": -0.39, "r²SCAN+rVV10": -0.53, "optB88-vdW": -0.48, "RPBE": -0.52, "range": "0.14 eV, 29% of their mean size (0.14 eV without RPBE)", "signs": "agree"}, "rates": {"about": "By transition-state theory, at kT/h over the highest in free energy of the top and the two sides, with no tunnelling, diffusion or count of equivalent paths. Where two fragments meet, a constant is per site, and is to be multiplied by both coverages. The adsorbate's atoms vibrate harmonically on a rigid slab, with imaginary modes and those under 50 cm⁻¹ raised to that, which understates the entropy of what is loosely bound.", "°C": [200, 300, 400], "forward": {"rev-vdW-DF2_zero_point_change_to_the_top_eV": -0.16, "rev-vdW-DF2_prefactor_over_the_top_at_300_°C_per_s": "1.0e+13", "log10_rate_constant_per_s": {"rev-vdW-DF2": [5.6, 7.0, 7.9], "r²SCAN+rVV10": [5.6, 7.0, 7.9], "optB88-vdW": [5.4, 6.8, 7.8], "RPBE": [5.4, 6.8, 7.8], "range": [0.2, 0.2, 0.1], "range_without_RPBE": [0.2, 0.2, 0.1]}}, "backward": {"rev-vdW-DF2_zero_point_change_to_the_top_eV": -0.02, "rev-vdW-DF2_prefactor_over_the_top_at_300_°C_per_s": "3.2e+12", "log10_rate_constant_per_s": {"rev-vdW-DF2": [-0.4, 1.8, 3.4], "r²SCAN+rVV10": [-1.8, 0.7, 2.4], "optB88-vdW": [-1.6, 0.8, 2.6], "RPBE": [-1.9, 0.6, 2.4], "range": [1.5, 1.2, 1.0], "range_without_RPBE": [1.4, 1.1, 1.0]}}, "from_the_gas": {"about": "Of an ideal gas that is trapped at every collision, and then either leaves or takes this step, on 15 sites a nm².", "collisions_per_site_and_s_at_10_Pa": [16000.0, 14000.0, 13000.0], "log10_chance_per_collision": {"rev-vdW-DF2": [0.0, 0.0, 0.0], "r²SCAN+rVV10": [0.0, 0.0, 0.0], "optB88-vdW": [0.0, 0.0, 0.0], "RPBE": [0.0, 0.0, -0.1], "range": [0.0, 0.0, 0.1], "range_without_RPBE": [0.0, 0.0, 0.0]}}}, "in_rev-vdW-DF2": {"apart": {"HCN*": "C to 1 Hf; N to 2 Hf", "CN*": "C to 2 Hf; N to 1 Hf", "H*": "H to 1 Hf"}, "along_the_path": {"before": {"eV_against_the_top_on_the_structures_mesh": -0.87, "parting_C1–H2_Å": 1.11, "bonded": "C to 1 Hf; N to 2 Hf"}, "top": {"eV_against_the_top_on_the_structures_mesh": 0.0, "parting_C1–H2_Å": 1.39, "bonded": "C to 2 Hf; H to 1 Hf; N to 1 Hf"}, "after": {"eV_against_the_top_on_the_structures_mesh": -1.2, "parting_C1–H2_Å": 3.58, "bonded": "C to 2 Hf; H to 1 Hf; N to 1 Hf"}}, "at_the_top": {"bonds_to_the_slab_Å": {"C1–Hf(s)": [2.2, 2.42], "H2–Hf(s)": [2.12], "N3–Hf(s)": [2.24]}, "own_bonds_Å": {"C1–H2": 1.39, "C1–N3": 1.23}, "bader_charge_e": -1.16, "bader_charges_e": {"C1": 0.36, "H2": -0.19, "N3": -1.32}, "work_function_eV": {"clean": 2.87, "with_it": 3.56}, "d_band_centre_of_the_bonded_atoms_when_clean_eV": 1.44, "largest_move_of_a_slab_atom_Å": 0.27, "wavenumbers_cm-1": "553i 153 302 320 397 436 726 1214 1672", "structure_Å": "C1 0.00 0.00 1.82; H2 0.64 1.23 1.93; N3 0.41 -1.07 2.28; Hf(s) -0.43 1.30 0.10; Hf(s) 0.51 -1.64 0.12"}}, "notes": ["No barrier was sought between the gas and its adsorbed state."], "run_times": ["a search for a fragment's poses with the learned potential PET-MAD (83 atoms): 132 s on 16 vCPUs (AMD EPYC).", "a search for a step's saddles with the learned potential PET-MAD (83 atoms): 520 s on 16 vCPUs (Intel Xeon).", "rev-vdW-DF2 search for a saddle and its ends in our DFT code, with the learned potential PET-MAD choosing the steps (83 atoms): 1,079 s on 16 vCPUs (AMD EPYC).", "rev-vdW-DF2 relaxation of a slab in our DFT code (80 atoms): 41 s on 16 vCPUs (AMD EPYC).", "rev-vdW-DF2 single point on a slab in our DFT code, with a search for lower electronic states, 3 runs (80 to 83 atoms): 50 to 641 s each on 16 vCPUs (AMD EPYC, Intel Xeon).", "r²SCAN+rVV10 single point on a slab in our DFT code, with a search for lower electronic states, 2 runs (80 to 83 atoms): 185 to 246 s each on 16 vCPUs (AMD EPYC).", "optB88-vdW single point on a slab in our DFT code, with a search for lower electronic states, 2 runs (80 to 83 atoms): 68 to 146 s each on 16 vCPUs (AMD EPYC).", "RPBE single point on a slab in our DFT code, with a search for lower electronic states, 2 runs (80 to 83 atoms): 60 to 101 s each on 16 vCPUs (AMD EPYC, Intel Xeon).", "searches for saddles and their ends with a learned potential, and not DFT (83 atoms): 23 s on one shared H100.", "rev-vdW-DF2 force constants of an adsorbate by finite differences in our DFT code (83 atoms): 955 s on 16 vCPUs (Intel Xeon)."]}